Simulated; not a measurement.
{"material": "amorphous TiZrO₄ on InAlAs₂", "family": "amorphous insulators on silicon, germanium and other cubic channels", "design": {"channel": "InAlAs2", "host": "Ti", "guest": "Zr", "share": 0.5, "nitrogen": 0}, "what": "one periodic stack of amorphous TiZrO₄ and InAlAs₂(001), with two interfaces", "formula": "Al24In24Ti23Zr23As40O104", "method": "A stack is periodic, with two abrupt interfaces on InAlAs₂(001), and has no native oxide, interlayer, hydrogen or fixed charge. Both of the channel's faces end in Al and In. The insulator has just enough extra anions to take the electrons of the faces' cut bonds. The channel is an unstrained, ordered cell of eight atoms, and not a random alloy. The insulator was melted and quenched between the faces by the learned potential PET-MAD, with every mass set to 25 u, under restraints that keep the channel whole, its back bonds free of anions, the anions apart and the film unpolarised. Then r²SCAN relaxed it for up to about eight steps at one k-point, with the channel's inner planes held, and lined up the two sides by the potentials at their atoms. The insulator's edges are medians over 6 cells of the glass alone, which PET-MAD quenched and r²SCAN relaxed. They are from PBE0 with 1/ε∞ of exact exchange, in one snapshot of PET-MAD's zero-point and 300 K vibrations. The channel's edges are HSE06's at r²SCAN's lattice, with the valence edge raised as spin–orbit coupling raises r²SCAN's. The code is our DFT code, but for the channel's lattice and spin–orbit shift and the glass's ε∞, which are VASP's.", "check_against_measurements": {"summary": "This method failed its check, against internal photoemission from one group on 12 channels and photoemission from seven groups on silicon. Between channels, a change in the insulator's conduction edge over the channel's valence edge was 0.68 eV off (root mean square), where 0.5 was allowed and predicting no change gives 0.70. A change of insulator was 0.69 eV off for electrons, against 0.64, and 0.87 for holes, against 0.92. Without silica, both were about twice as far off as predicting no change. Against internal photoemission, the conduction edges of insulators other than silica lay 0.5 eV too low on silicon, on average, and 0.5 eV too high on germanium. Barriers for holes were 0.7 eV too high on average, and Al₂O₃'s and HfO₂'s on silicon 0.9 to 2.3 eV too high. Nine of the alloy channels weren't compared, SiGe among them. The channel's gap, which the barrier for electrons subtracts, is unchecked, as are the density, the permittivity and the bonds.", "properties": {}}, "caveats": ["The potential feels no long-range field, and it sets where the ions near the interface end up, and so the interface's dipole. Melting eight pairs again in r²SCAN moved their mean barriers by up to 0.7 eV, and the standard errors leave that out.", "A stack has a gap if r²SCAN gives it over 0.3 eV at its one k-point. The others are averaged in, and the mean is unsound if they are the majority.", "By our own rule, a cell is partly crystallised if its cations' strongest Bragg peak is over half a perfect crystal's. Glassy ones have 0.15 to 0.4 of it, and some lie between.", "The hybrid's gaps of these glasses can miss those of real films by about 2 eV either way. Silica's is 9.9 eV against a measured 8.9 (Afanas'ev and Stesmans, 2000)."], "this_stack": {"electron_barrier_ev": 0.661, "hole_barrier_ev": 3.015, "r2scan_gap_at_one_k_point_ev": 1.551}, "mean_of_all_stacks": {"electron_barrier_ev": 0.778, "hole_barrier_ev": 2.897, "percent_with_a_gap": 100.0}, "partly_crystallised": false, "strongest_bragg_peak_of_the_cations": 0.215, "mean_atom_of_the_channel_faces": {"bonds_to_insulator_anions": 2.125, "bonds_to_insulator_cations": 0.062, "bonds_along_the_face": 0.0, "share_with_under_four_bonds": 0.0}, "largest_force_left_ev_angstrom": 0.328, "quench_ps": 13.8, "structure_from_learned_potential": {"lattice_angstrom": [[11.771, 0.0, 0.0], [0.0, 11.771, 0.0], [0.0, 0.0, 31.577]], "sites_fractional": [["Al", 0.0131, 0.0083, 0.4688], ["In", 0.2994, 0.3012, 0.4659], ["Al", 0.9993, 0.5059, 0.4616], ["In", 0.2162, 0.7219, 0.4643], ["Al", 0.4656, 0.9886, 0.4708], ["In", 0.7807, 0.2895, 0.4649], ["Al", 0.5023, 0.5026, 0.4706], ["In", 0.7102, 0.7092, 0.4676], ["As", 0.1216, 0.3747, 0.4204], ["As", 0.3851, 0.1314, 0.4212], ["As", 0.1119, 0.8763, 0.4194], ["As", 0.383, 0.6247, 0.4217], ["As", 0.6131, 0.3759, 0.4203], ["As", 0.8918, 0.1321, 0.4223], ["As", 0.606, 0.8753, 0.4255], ["As", 0.8783, 0.632, 0.4188], ["Al", 0.0049, 0.2509, 0.3735], ["In", 0.2509, 0.0021, 0.3739], ["Al", 0.9969, 0.7524, 0.3727], ["In", 0.2517, 0.5026, 0.3726], ["Al", 0.5036, 0.2485, 0.3733], ["In", 0.7488, 0.0004, 0.3772], ["Al", 0.4973, 0.752, 0.375], ["In", 0.7487, 0.4995, 0.3725], ["As", 0.1142, 0.125, 0.3262], ["As", 0.3858, 0.375, 0.3262], ["As", 0.1142, 0.625, 0.3262], ["As", 0.3858, 0.875, 0.3262], ["As", 0.6142, 0.125, 0.3262], ["As", 0.8858, 0.375, 0.3262], ["As", 0.6142, 0.625, 0.3262], ["As", 0.8858, 0.875, 0.3262], ["Al", 0.0, 0.0, 0.2796], ["In", 0.25, 0.25, 0.2796], ["Al", 0.0, 0.5, 0.2796], ["In", 0.25, 0.75, 0.2796], ["Al", 0.5, 0.0, 0.2796], ["In", 0.75, 0.25, 0.2796], ["Al", 0.5, 0.5, 0.2796], ["In", 0.75, 0.75, 0.2796], ["As", 0.1142, 0.375, 0.233], ["As", 0.3858, 0.125, 0.233], ["As", 0.1142, 0.875, 0.233], ["As", 0.3858, 0.625, 0.233], ["As", 0.6142, 0.375, 0.233], ["As", 0.8858, 0.125, 0.233], ["As", 0.6142, 0.875, 0.233], ["As", 0.8858, 0.625, 0.233], ["Al", 0.0, 0.25, 0.1864], ["In", 0.25, 0.0, 0.1864], ["Al", 0.0, 0.75, 0.1864], ["In", 0.25, 0.5, 0.1864], ["Al", 0.5, 0.25, 0.1864], ["In", 0.75, 0.0, 0.1864], ["Al", 0.5, 0.75, 0.1864], ["In", 0.75, 0.5, 0.1864], ["As", 0.1142, 0.125, 0.1398], ["As", 0.3858, 0.375, 0.1398], ["As", 0.1142, 0.625, 0.1398], ["As", 0.3858, 0.875, 0.1398], ["As", 0.6142, 0.125, 0.1398], ["As", 0.8858, 0.375, 0.1398], ["As", 0.6142, 0.625, 0.1398], ["As", 0.8858, 0.875, 0.1398], ["Al", 0.0078, 0.9951, 0.0916], ["In", 0.2557, 0.2448, 0.0931], ["Al", 0.0018, 0.503, 0.0941], ["In", 0.2502, 0.754, 0.0889], ["Al", 0.4955, 0.0079, 0.0915], ["In", 0.7531, 0.2429, 0.0915], ["Al", 0.5015, 0.4998, 0.0922], ["In", 0.7614, 0.7385, 0.0936], ["As", 0.1237, 0.3812, 0.0505], ["As", 0.3841, 0.1328, 0.0396], ["As", 0.1244, 0.8886, 0.0372], ["As", 0.3949, 0.6312, 0.0435], ["As", 0.6125, 0.3681, 0.0473], ["As", 0.9013, 0.123, 0.0446], ["As", 0.6316, 0.886, 0.052], ["As", 0.9087, 0.6309, 0.0457], ["Al", 0.0095, 0.2676, 0.0017], ["In", 0.2157, 0.0586, 0.9869], ["Al", 0.0359, 0.754, 0.9846], ["In", 0.267, 0.4876, 0.0006], ["Al", 0.4874, 0.2786, 0.992], ["In", 0.802, 0.956, 0.004], ["Al", 0.5554, 0.7384, 0.0075], ["In", 0.7667, 0.4915, 0.0116], ["O", 0.0803, 0.9778, 0.643], ["O", 0.3301, 0.3258, 0.8675], ["O", 0.191, 0.9883, 0.9217], ["Ti", 0.1445, 0.4267, 0.6575], ["Zr", 0.7126, 0.675, 0.6764], ["O", 0.015, 0.3631, 0.8055], ["Zr", 0.1332, 0.8894, 0.8733], ["O", 0.6342, 0.3423, 0.6423], ["O", 0.7608, 0.0517, 0.5165], ["O", 0.3965, 0.2072, 0.6075], ["Ti", 0.0684, 0.6886, 0.8049], ["Zr", 0.3594, 0.7148, 0.8451], ["Zr", 0.0806, 0.1842, 0.8107], ["O", 0.9, 0.9492, 0.5835], ["O", 0.209, 0.7512, 0.5342], ["O", 0.6454, 0.6224, 0.9975], ["Ti", 0.8237, 0.095, 0.8923], ["O", 0.2207, 0.4397, 0.9332], ["O", 0.8579, 0.956, 0.7494], ["O", 0.5211, 0.7745, 0.8479], ["Zr", 0.6508, 0.3983, 0.8357], ["O", 0.8338, 0.091, 0.8314], ["O", 0.6759, 0.0955, 0.7516], ["O", 0.5588, 0.7567, 0.6748], ["O", 0.8984, 0.417, 0.728], ["O", 0.472, 0.9933, 0.6226], ["O", 0.9019, 0.118, 0.6605], ["O", 0.1912, 0.7654, 0.8292], ["O", 0.7337, 0.4997, 0.5682], ["O", 0.9789, 0.8042, 0.8497], ["O", 0.778, 0.2514, 0.7054], ["O", 0.0593, 0.7682, 0.923], ["O", 0.1565, 0.5974, 0.7726], ["O", 0.4433, 0.7821, 0.5773], ["O", 0.8237, 0.7073, 0.7227], ["O", 0.6592, 0.1079, 0.88], ["Zr", 0.5387, 0.1873, 0.6448], ["O", 0.844, 0.8997, 0.6715], ["Ti", 0.8243, 0.9151, 0.5358], ["O", 0.7505, 0.2855, 0.7985], ["O", 0.1146, 0.2084, 0.969], ["O", 0.5431, 0.2513, 0.8233], ["O", 0.6379, 0.1766, 0.5908], ["O", 0.5799, 0.7858, 0.9558], ["O", 0.9065, 0.355, 0.9793], ["O", 0.1171, 0.6249, 0.9786], ["O", 0.3118, 0.8806, 0.8722], ["Zr", 0.059, 0.1605, 0.649], ["O", 0.7552, 0.4929, 0.9435], ["Ti", 0.918, 0.8219, 0.721], ["O", 0.0222, 0.3327, 0.6548], ["O", 0.9776, 0.7351, 0.6], ["O", 0.0033, 0.8087, 0.7707], ["Zr", 0.8165, 0.6417, 0.5765], ["Ti", 0.1291, 0.1942, 0.542], ["O", 0.0546, 0.5476, 0.6943], ["Ti", 0.86, 0.3936, 0.9248], ["O", 0.0755, 0.0084, 0.826], ["O", 0.9471, 0.5695, 0.7938], ["O", 0.6277, 0.0574, 0.6775], ["Zr", 0.5567, 0.8484, 0.6143], ["Ti", 0.0061, 0.6389, 0.6504], ["O", 0.4216, 0.1506, 0.764], ["Ti", 0.6353, 0.0681, 0.5479], ["O", 0.6008, 0.5934, 0.4904], ["Ti", 0.6202, 0.8386, 0.8136], ["Zr", 0.8046, 0.3935, 0.6656], ["O", 0.4639, 0.564, 0.7181], ["O", 0.3942, 0.6857, 0.7792], ["O", 0.121, 0.5652, 0.6211], ["Zr", 0.9143, 0.9356, 0.8117], ["O", 0.3198, 0.1528, 0.9347], ["Ti", 0.5121, 0.4586, 0.673], ["Zr", 0.3099, 0.0731, 0.6271], ["O", 0.8586, 0.5763, 0.6455], ["O", 0.0131, 0.2933, 0.5505], ["O", 0.0939, 0.5932, 0.49], ["O", 0.6588, 0.926, 0.5705], ["O", 0.5618, 0.9801, 0.8018], ["Ti", 0.6031, 0.0664, 0.9322], ["O", 0.7594, 0.2989, 0.5315], ["O", 0.957, 0.5354, 0.5586], ["Zr", 0.1312, 0.586, 0.9161], ["Ti", 0.6696, 0.3478, 0.5781], ["O", 0.8362, 0.3469, 0.607], ["O", 0.5868, 0.4973, 0.7922], ["O", 0.2051, 0.1564, 0.6816], ["Zr", 0.6614, 0.1271, 0.8132], ["O", 0.9632, 0.1788, 0.76], ["O", 0.2596, 0.271, 0.5316], ["O", 0.2261, 0.2177, 0.785], ["Ti", 0.9664, 0.8883, 0.6302], ["O", 0.9022, 0.8282, 0.9729], ["O", 0.3779, 0.3733, 0.7742], ["Zr", 0.8852, 0.8171, 0.9071], ["O", 0.9941, 0.4559, 0.905], ["Ti", 0.3459, 0.0221, 0.8977], ["O", 0.7106, 0.7332, 0.6161], ["Ti", 0.3806, 0.2401, 0.8201], ["Zr", 0.4116, 0.4704, 0.9014], ["Zr", 0.0649, 0.4703, 0.7504], ["O", 0.2867, 0.6324, 0.8981], ["O", 0.4034, 0.4174, 0.4965], ["O", 0.7504, 0.0069, 0.9415], ["O", 0.1921, 0.382, 0.7148], ["O", 0.2783, 0.959, 0.5801], ["Zr", 0.5105, 0.0327, 0.7331], ["O", 0.5756, 0.1874, 0.9633], ["O", 0.8108, 0.4439, 0.8596], ["Ti", 0.3283, 0.8496, 0.5469], ["O", 0.7656, 0.7056, 0.9049], ["Ti", 0.4377, 0.5166, 0.7797], ["O", 0.0218, 0.7764, 0.6785], ["O", 0.6118, 0.763, 0.7611], ["O", 0.5301, 0.3698, 0.5622], ["O", 0.8481, 0.2364, 0.9079], ["Ti", 0.8933, 0.3891, 0.5497], ["O", 0.9346, 0.9822, 0.8937], ["O", 0.5194, 0.0701, 0.512], ["O", 0.0649, 0.5953, 0.856], ["O", 0.9317, 0.9117, 0.4964], ["O", 0.3595, 0.1078, 0.8498], ["O", 0.4568, 0.3175, 0.6904], ["O", 0.3699, 0.893, 0.4938], ["O", 0.3977, 0.5403, 0.8379], ["O", 0.0982, 0.0945, 0.5006], ["Ti", 0.4806, 0.7382, 0.7328], ["O", 0.2432, 0.368, 0.6228], ["O", 0.9014, 0.418, 0.4884], ["O", 0.4095, 0.1095, 0.6859], ["O", 0.4308, 0.8838, 0.729], ["Ti", 0.6437, 0.6534, 0.9374], ["O", 0.5583, 0.3966, 0.886], ["O", 0.4414, 0.4849, 0.6264], ["Ti", 0.8547, 0.2866, 0.7546], ["Zr", 0.7888, 0.0599, 0.7003], ["O", 0.4096, 0.3856, 0.9665], ["O", 0.1566, 0.1444, 0.5962], ["Zr", 0.1244, 0.6075, 0.5552], ["O", 0.2567, 0.5147, 0.5548], ["O", 0.7855, 0.7538, 0.5289], ["Zr", 0.2089, 0.2691, 0.9148], ["O", 0.6722, 0.5138, 0.6833], ["O", 0.7641, 0.8681, 0.8349], ["O", 0.1023, 0.2235, 0.8709], ["Zr", 0.3198, 0.2468, 0.7231], ["Ti", 0.9566, 0.4785, 0.8412], ["O", 0.5152, 0.5961, 0.9163], ["Zr", 0.3593, 0.388, 0.5722], ["O", 0.4774, 0.9848, 0.9241]]}, "structure_after_r2scan": {"lattice_angstrom": [[11.771, 0.0, 0.0], [0.0, 11.771, 0.0], [0.0, 0.0, 31.577]], "sites_fractional": [["Al", 0.0096, 0.0071, 0.4679], ["In", 0.2938, 0.2969, 0.4664], ["Al", 0.9935, 0.501, 0.4621], ["In", 0.215, 0.7205, 0.4651], ["Al", 0.4574, 0.9776, 0.4704], ["In", 0.774, 0.2807, 0.4646], ["Al", 0.4978, 0.4991, 0.4704], ["In", 0.7061, 0.7053, 0.4669], ["As", 0.1172, 0.37, 0.4213], ["As", 0.3826, 0.1286, 0.4221], ["As", 0.1108, 0.8734, 0.4199], ["As", 0.379, 0.6234, 0.422], ["As", 0.6099, 0.3714, 0.4207], ["As", 0.8882, 0.1289, 0.4216], ["As", 0.6024, 0.8715, 0.4254], ["As", 0.8762, 0.6307, 0.4194], ["Al", 0.0021, 0.2489, 0.3732], ["In", 0.2495, 0.0005, 0.374], ["Al", 0.9954, 0.7505, 0.3728], ["In", 0.2479, 0.4988, 0.3732], ["Al", 0.501, 0.2459, 0.3733], ["In", 0.7456, 0.9973, 0.377], ["Al", 0.4948, 0.7494, 0.3746], ["In", 0.7468, 0.4969, 0.3732], ["As", 0.1142, 0.125, 0.3262], ["As", 0.3858, 0.375, 0.3262], ["As", 0.1142, 0.625, 0.3262], ["As", 0.3858, 0.875, 0.3262], ["As", 0.6142, 0.125, 0.3262], ["As", 0.8858, 0.375, 0.3262], ["As", 0.6142, 0.625, 0.3262], ["As", 0.8858, 0.875, 0.3262], ["Al", 0.0, 0.0, 0.2796], ["In", 0.25, 0.25, 0.2796], ["Al", 0.0, 0.5, 0.2796], ["In", 0.25, 0.75, 0.2796], ["Al", 0.5, 0.0, 0.2796], ["In", 0.75, 0.25, 0.2796], ["Al", 0.5, 0.5, 0.2796], ["In", 0.75, 0.75, 0.2796], ["As", 0.1142, 0.375, 0.233], ["As", 0.3858, 0.125, 0.233], ["As", 0.1142, 0.875, 0.233], ["As", 0.3858, 0.625, 0.233], ["As", 0.6142, 0.375, 0.233], ["As", 0.8858, 0.125, 0.233], ["As", 0.6142, 0.875, 0.233], ["As", 0.8858, 0.625, 0.233], ["Al", 0.0, 0.25, 0.1864], ["In", 0.25, 0.0, 0.1864], ["Al", 0.0, 0.75, 0.1864], ["In", 0.25, 0.5, 0.1864], ["Al", 0.5, 0.25, 0.1864], ["In", 0.75, 0.0, 0.1864], ["Al", 0.5, 0.75, 0.1864], ["In", 0.75, 0.5, 0.1864], ["As", 0.1142, 0.125, 0.1398], ["As", 0.3858, 0.375, 0.1398], ["As", 0.1142, 0.625, 0.1398], ["As", 0.3858, 0.875, 0.1398], ["As", 0.6142, 0.125, 0.1398], ["As", 0.8858, 0.375, 0.1398], ["As", 0.6142, 0.625, 0.1398], ["As", 0.8858, 0.875, 0.1398], ["Al", 0.0065, 0.9937, 0.0914], ["In", 0.2576, 0.2422, 0.0936], ["Al", 0.9984, 0.504, 0.093], ["In", 0.2469, 0.7545, 0.0893], ["Al", 0.4944, 0.008, 0.0915], ["In", 0.7482, 0.2498, 0.0912], ["Al", 0.5003, 0.4992, 0.0923], ["In", 0.7573, 0.7428, 0.094], ["As", 0.125, 0.3785, 0.0517], ["As", 0.3812, 0.1276, 0.0388], ["As", 0.1187, 0.8824, 0.0365], ["As", 0.3872, 0.6253, 0.0437], ["As", 0.612, 0.3763, 0.0439], ["As", 0.8938, 0.1211, 0.0457], ["As", 0.6219, 0.8822, 0.0502], ["As", 0.898, 0.6317, 0.0448], ["Al", 0.0126, 0.2589, 0.0052], ["In", 0.213, 0.0484, 0.9857], ["Al", 0.0214, 0.7456, 0.9854], ["In", 0.2701, 0.4717, 0.0001], ["Al", 0.4864, 0.2708, 0.9926], ["In", 0.7915, 0.9571, 0.0051], ["Al", 0.5261, 0.7464, 0.0056], ["In", 0.7406, 0.5237, 0.0041], ["O", 0.066, 0.9722, 0.6439], ["O", 0.3116, 0.3164, 0.8657], ["O", 0.1832, 0.9723, 0.9232], ["Ti", 0.1317, 0.4205, 0.6584], ["Zr", 0.7002, 0.6582, 0.6755], ["O", 0.9929, 0.3435, 0.8036], ["Zr", 0.1099, 0.8795, 0.8763], ["O", 0.6245, 0.3284, 0.6426], ["O", 0.7495, 0.0409, 0.5158], ["O", 0.3839, 0.201, 0.6076], ["Ti", 0.0365, 0.6731, 0.8092], ["Zr", 0.3345, 0.7063, 0.846], ["Zr", 0.0636, 0.1672, 0.8091], ["O", 0.8933, 0.946, 0.5831], ["O", 0.2035, 0.7439, 0.5357], ["O", 0.6277, 0.6547, 0.9821], ["Ti", 0.8321, 0.0904, 0.8932], ["O", 0.2143, 0.4299, 0.9335], ["O", 0.8522, 0.9478, 0.7482], ["O", 0.5021, 0.7655, 0.8556], ["Zr", 0.6342, 0.3726, 0.8383], ["O", 0.8468, 0.0933, 0.8336], ["O", 0.6617, 0.0686, 0.7538], ["O", 0.552, 0.7479, 0.6768], ["O", 0.8873, 0.4031, 0.7273], ["O", 0.4631, 0.9898, 0.6217], ["O", 0.8849, 0.1171, 0.6603], ["O", 0.1602, 0.7502, 0.8336], ["O", 0.7311, 0.4893, 0.5658], ["O", 0.939, 0.7991, 0.8514], ["O", 0.7606, 0.2404, 0.7087], ["O", 0.0373, 0.7626, 0.9243], ["O", 0.136, 0.5824, 0.7789], ["O", 0.435, 0.7768, 0.579], ["O", 0.8036, 0.7005, 0.7222], ["O", 0.6704, 0.1217, 0.882], ["Zr", 0.5266, 0.1766, 0.6449], ["O", 0.8309, 0.8941, 0.6712], ["Ti", 0.8211, 0.9091, 0.5348], ["O", 0.7317, 0.2615, 0.7991], ["O", 0.109, 0.1979, 0.9696], ["O", 0.5264, 0.2237, 0.8254], ["O", 0.6254, 0.1678, 0.5899], ["O", 0.4996, 0.808, 0.9557], ["O", 0.9167, 0.3539, 0.9838], ["O", 0.0974, 0.6149, 0.9777], ["O", 0.2915, 0.8734, 0.8691], ["Zr", 0.0428, 0.154, 0.6477], ["O", 0.7709, 0.4872, 0.9408], ["Ti", 0.9033, 0.8114, 0.7211], ["O", 0.0086, 0.3272, 0.6548], ["O", 0.9603, 0.7285, 0.6017], ["O", 0.9781, 0.79, 0.7728], ["Zr", 0.807, 0.6348, 0.5759], ["Ti", 0.1199, 0.1932, 0.5419], ["O", 0.0441, 0.5412, 0.6959], ["Ti", 0.8689, 0.3775, 0.9308], ["O", 0.0592, 0.9908, 0.8236], ["O", 0.9285, 0.5502, 0.7941], ["O", 0.6146, 0.0508, 0.6786], ["Zr", 0.5475, 0.8424, 0.6163], ["Ti", 0.993, 0.6306, 0.6515], ["O", 0.4022, 0.1433, 0.7628], ["Ti", 0.6257, 0.0549, 0.5488], ["O", 0.5979, 0.5889, 0.4901], ["Ti", 0.5875, 0.8412, 0.8176], ["Zr", 0.7965, 0.3763, 0.6665], ["O", 0.4586, 0.5552, 0.7206], ["O", 0.3797, 0.6783, 0.7808], ["O", 0.1076, 0.5589, 0.6215], ["Zr", 0.8988, 0.9274, 0.811], ["O", 0.3039, 0.144, 0.9305], ["Ti", 0.5033, 0.4461, 0.6757], ["Zr", 0.2969, 0.0668, 0.627], ["O", 0.8481, 0.5643, 0.6452], ["O", 0.0052, 0.2928, 0.5508], ["O", 0.0904, 0.587, 0.4903], ["O", 0.6525, 0.9164, 0.5728], ["O", 0.5216, 0.9757, 0.8038], ["Ti", 0.6009, 0.0608, 0.929], ["O", 0.7511, 0.2891, 0.5311], ["O", 0.9489, 0.5315, 0.5573], ["Zr", 0.1096, 0.5719, 0.9171], ["Ti", 0.6618, 0.3359, 0.5784], ["O", 0.8244, 0.3372, 0.6067], ["O", 0.5736, 0.4783, 0.7962], ["O", 0.1894, 0.15, 0.6803], ["Zr", 0.6563, 0.0994, 0.8158], ["O", 0.9455, 0.1627, 0.7572], ["O", 0.2525, 0.2677, 0.5324], ["O", 0.2051, 0.2108, 0.7814], ["Ti", 0.9527, 0.8821, 0.6307], ["O", 0.8865, 0.8215, 0.9768], ["O", 0.3664, 0.3641, 0.7757], ["Zr", 0.8607, 0.8224, 0.9127], ["O", 0.0021, 0.4203, 0.9017], ["Ti", 0.3294, 0.016, 0.8925], ["O", 0.6956, 0.7187, 0.6154], ["Ti", 0.365, 0.23, 0.8184], ["Zr", 0.3905, 0.4579, 0.9007], ["Zr", 0.0512, 0.4594, 0.7516], ["O", 0.2597, 0.6216, 0.8961], ["O", 0.3986, 0.4133, 0.4957], ["O", 0.7448, 0.9838, 0.9378], ["O", 0.1799, 0.3756, 0.7149], ["O", 0.2677, 0.9525, 0.58], ["Zr", 0.4932, 0.0228, 0.7342], ["O", 0.5708, 0.1729, 0.9643], ["O", 0.7978, 0.4203, 0.8595], ["Ti", 0.3216, 0.8435, 0.5476], ["O", 0.7172, 0.7451, 0.9016], ["Ti", 0.4268, 0.5061, 0.7819], ["O", 0.0089, 0.7694, 0.6795], ["O", 0.5922, 0.7625, 0.7669], ["O", 0.5222, 0.3659, 0.5636], ["O", 0.8531, 0.2209, 0.9174], ["Ti", 0.8812, 0.3866, 0.5487], ["O", 0.9393, 0.9743, 0.8978], ["O", 0.5087, 0.0532, 0.5134], ["O", 0.0179, 0.5917, 0.8615], ["O", 0.9296, 0.9104, 0.4962], ["O", 0.3182, 0.0992, 0.8451], ["O", 0.4441, 0.3066, 0.6908], ["O", 0.3603, 0.8813, 0.493], ["O", 0.3796, 0.5325, 0.8382], ["O", 0.0924, 0.0954, 0.4997], ["Ti", 0.4682, 0.7305, 0.7349], ["O", 0.2328, 0.3633, 0.6242], ["O", 0.8929, 0.4123, 0.4877], ["O", 0.3943, 0.099, 0.6852], ["O", 0.415, 0.873, 0.7272], ["Ti", 0.5809, 0.7031, 0.9272], ["O", 0.5375, 0.3834, 0.8872], ["O", 0.4348, 0.4766, 0.6292], ["Ti", 0.8429, 0.2758, 0.7572], ["Zr", 0.7767, 0.0526, 0.7015], ["O", 0.4043, 0.3746, 0.9671], ["O", 0.1437, 0.1378, 0.5954], ["Zr", 0.1187, 0.5992, 0.5552], ["O", 0.2516, 0.5078, 0.5563], ["O", 0.7816, 0.7488, 0.5284], ["Zr", 0.1879, 0.259, 0.9132], ["O", 0.6646, 0.4965, 0.6845], ["O", 0.7238, 0.915, 0.8301], ["O", 0.0855, 0.2033, 0.8694], ["Zr", 0.3014, 0.2366, 0.7221], ["Ti", 0.9378, 0.4574, 0.8424], ["O", 0.4823, 0.5925, 0.9154], ["Zr", 0.3517, 0.38, 0.574], ["O", 0.4798, 0.9961, 0.9066]]}, "definitions": "The barrier for holes is the channel's valence edge less the insulator's, and that for electrons is the insulator's conduction edge less the channel's. By our own rule, the glass's valence edge passes over one filled level for every 20 anions, which in oxides usually puts it 0.2 to 0.7 eV under the highest, and with nitrogen can put it further. Its conduction edge passes over up to as many empty levels that are spread over fewer than ten atoms.", "run_times": ["r²SCAN and HSE06 on the channel's crystal in our DFT code (8 atoms): 322 s on 16 vCPUs (Intel Xeon).", "melt, quench and vibrations of the glass with PET-MAD, 6 runs (102 atoms): 2,194 to 2,391 s each on 4 vCPUs (AMD EPYC).", "r²SCAN relaxation of the glass in our DFT code, 6 runs (102 atoms): 197 to 499 s each on 16 vCPUs (AMD EPYC, Intel Xeon).", "levels of the glass in our DFT code, once with HSE06 and twice with dielectric-dependent PBE0, 6 runs (102 atoms): 235 to 351 s each on 16 vCPUs (AMD EPYC, Intel Xeon).", "melt and quench of the insulator on the channel with PET-MAD, 10 runs (238 atoms): 1,119 to 3,636 s each on 16 vCPUs (AMD EPYC).", "r²SCAN relaxation of the stack in our DFT code, 10 runs (238 atoms): 207 to 427 s each on 16 vCPUs (AMD EPYC, Intel Xeon)."]}